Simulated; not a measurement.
{"formula": "Ba3ZrIr2O9", "space_group": "P6_3/mmc", "property": "relaxed structure and formation energy", "method": {"name": "r²SCAN", "program": "our DFT code", "known_error": "On oxides and halides in our tests, it missed measured formation enthalpies by 0.07 eV per atom and volumes by 1% on average. Its competing phases and elements may have used one too. Put on one zero, their energies agreed within 0.13 meV per atom in nine of ten, but about one magnetic run in fifty ended in another state."}, "notes": ["A learned potential took the relaxation's first steps, and DFT finished it. No distortion of lower symmetry was looked for, except any that an order of spins or orbitals brings, so the crystal may be unstable against one.", "The values with spin–orbit coupling rest on a further run, with no atom moved. All the others leave it out. In our tests on six compounds, our DFT code and VASP differed by 0.01 eV per atom on average in the coupling's effect on the formation energy.", "The hull is built from a list of measured and predicted phases of these elements, in the same method. Most of those were relaxed by a learned potential and then loosely by DFT, which in a few left the potential's cell as it was.", "In our tests the cohesive energies of 22 transition metals missed by 0.4 eV per atom on average, and a compound carries its elements' errors in proportion.", "A label such as Ba1 counts that element's sites, in the structure's order.", "Our list of phases has no other structure of this formula, so none was compared.", "The relaxed crystal is itself among the listed phases, one from the Materials Project.", "Its two gaps alone don't show whether spin–orbit coupling has inverted the bands."], "caution": "Some of these results are doubtful; see the notes after them.", "values": {"formation_energy_eV_per_atom": -2.449, "energy_above_hull_meV_per_atom": 0, "cohesive_energy_eV_per_atom": 5.89, "band_gap_eV": 0.0, "states_at_fermi_level_per_eV_per_atom": 0.05, "unenhanced_sommerfeld_coefficient_mJ_per_K2_per_mol_of_atoms": 0.13, "density_g_per_cm3": 8.19, "volume_Å3_per_atom": 13.94, "magnetic_order": "none", "formation_energy_with_spin_orbit_eV_per_atom": -2.464, "band_gap_with_spin_orbit_eV": 0.15, "dimensions_of_bonding": 3, "is_polar": false, "nearest_neighbours_Å": {"Ir–O": 2.01, "Zr–O": 2.09, "Ba–O": 2.83}, "neighbours": {"Ba1": "12 O (6 at 2.91 and 6 at 2.94 Å) [BaO₁₂ anticuboctahedron]", "Ba2": "12 O (3 at 2.83, 6 at 2.91 and 3 at 3.02 Å) [BaO₁₂ cuboctahedron]", "Zr": "6 O at 2.09 Å [ZrO₆ octahedron]", "Ir": "6 O (3 at 2.01 and 3 at 2.03 Å) and 1 Ir at 2.46 Å [IrO₆ octahedron]", "O1": "2 Ir at 2.03 Å (75° apart) and 4 Ba (2 at 2.83 and 2 at 2.91 Å)", "O2": "1 Ir at 2.01 Å, 1 Zr at 2.09 Å (Ir–O–Zr 180°) and 4 Ba (2 at 2.91, 1 at 2.94 and 1 at 3.02 Å)"}, "shortest_distances_of_other_pairs_Å": {"Ba–Ir": 3.5, "Ba–Zr": 3.58}, "lowest_mixture_of_other_formulas": [{"formula": "BaIrO3", "space_group": "Pnma", "share_of_atoms": 0.667, "formation_energy_eV_per_atom": -1.826, "structure_is_from": "our own calculations"}, {"formula": "BaZrO3", "space_group": "Pm-3m", "share_of_atoms": 0.333, "formation_energy_eV_per_atom": -3.596, "structure_is_from": "the Materials Project"}], "energy_above_that_mixture_meV_per_atom": -33}, "structure": {"cell": {"a": 5.81, "c": 14.306}, "sites": [["Ba", "2b", 0, 0, 0.25], ["Ba", "4f", "1/3", "2/3", 0.0939], ["Zr", "2a", 0, 0, 0], ["Ir", "4f", "1/3", "2/3", 0.664], ["O", "6h", 0.506, 0.012, 0.25], ["O", "12k", 0.1703, 0.3406, 0.583]], "relaxed_in": "r²SCAN", "before_relaxation": {"source": "a calculated one from the Materials Project", "space_group": "P6_3/mmc", "cell": {"a": 5.877, "c": 14.582}, "sites": [["Ba", "2b", 0, 0, 0.25], ["Ba", "4f", "1/3", "2/3", 0.0932], ["Zr", "2a", 0, 0, 0], ["Ir", "4f", "1/3", "2/3", 0.6617], ["O", "6h", 0.5091, 0.0182, 0.25], ["O", "12k", 0.1697, 0.3394, 0.5828]]}}, "notes_on_the_results": {"notes": ["The states at the Fermi level are averaged over about 0.1 eV. Its bands overlap so little that this average may be what gives it most of them, so they and the Sommerfeld coefficient are only rough.", "Through its 12 O, Ba1 shares faces with 6 Ba, 2 Zr and 6 Ir, and corners with 12 Ba. Through its 12 O, Ba2 shares faces with 7 Ba, 3 Zr and 4 Ir, and corners with 9 Ba and 3 Ir. Through its 6 O, Zr shares faces with 8 Ba, and corners with 6 Ir. Through its 6 O, Ir shares faces with 7 Ba and 1 Ir, and corners with 3 Ba and 3 Zr.", "The formation energy is relative to bcc Ba, ω-Zr (lower in r²SCAN than its usual form), fcc Ir and O₂ molecules.", "The BaIrO₃ in the mixture lies 11 meV per atom below a measured form, which is in space group C2/m (COD 4124001).", "No lower state came from starting with parallel or opposed spins.", "Any gap is under 0.05 eV, as the valence and conduction bands touch or nearly do. They are at most 0.02 eV apart.", "Its bands, in r²SCAN, touch or overlap only slightly, and that functional can close a real gap."]}, "run_times": {"relaxation_and_ground_state": ["The learned potential PET-MAD, first guess at the structure, which DFT may not use (30 atoms): 8 s on 4 vCPUs (Intel Xeon).", "Our DFT code, r²SCAN single point, 2 runs (30 atoms): 19 s (108 k-points, light settings) and 26 s (32 k-points, spin-polarised) on 4 vCPUs (AMD EPYC).", "Our DFT code, r²SCAN single point, 9 runs: from 13 s (30 atoms, 108 k-points, spin-polarised, light settings) to 40 s (60 atoms, 54 k-points, spin-polarised, light settings) on 16 vCPUs (AMD EPYC), summing to 3.4 min.", "Our DFT code, r²SCAN relaxation (30 atoms, 147 k-points, 6 steps): 15 s on 16 vCPUs (AMD EPYC).", "Our DFT code, r²SCAN single point with band energies, 3 runs (30 atoms, 147 k-points): from 12 s (bands at 8 k-points) to 39 s (bands at 161 k-points) on 16 vCPUs (AMD EPYC), summing to 78 s.", "Our DFT code, r²SCAN single point with density of states (30 atoms, 50 k-points, 400-point k-mesh for the density of states): 18 s on 16 vCPUs (AMD EPYC).", "Our DFT code, r²SCAN+SOC single point with density of states (30 atoms, 50 k-points, 400-point k-mesh for the density of states): 4.4 min on 16 vCPUs (AMD EPYC).", "Our DFT code, r²SCAN+SOC single point with band energies, 2 runs (30 atoms, 50 k-points): 27 s (bands at 9 k-points) and 28 s (with a search for the band edges over many further k-points) on 16 vCPUs (AMD EPYC).", "Together these used 2.9 vCPU-hours."]}}